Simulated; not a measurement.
{"formula": "YMgSb", "space_group": "I4/mmm", "property": "orbital make-up of the electronic states", "method": {"name": "r²SCAN+rVV10, with Löwdin's projections of the states", "program": "our DFT code", "known_error": "In our tests on 61 crystals, our DFT code and VASP agreed within 0.05 eV on a centre and 1 point on a share nine times in ten, but another choice of orbitals often changes a share by 10 to 60% of itself, and typically moves a centre by 0.1 eV, or by 0.3 for an early metal's d and 0.7 for a metal's p."}, "notes": ["Our DFT code projects the states on free atoms' orbitals, made orthogonal by Löwdin's method, and our own script averages over energy, so counts and shares are approximate.", "A shell's centre is the mean energy of the middle 80% of its filled states, over all its element's atoms, and its marks are the means around their 10% and 90% points. Its count includes its share of the bonds, so a formally empty shell has one too.", "Energies are from the Fermi level, and states are counted down to −17 eV. A shell may have gaps between its marks, so its centre is a mean and needn't be a level. Weight in a distant band can pull a mark far out, and the centre too.", "Densities of states are of both spins, and are converged to about 5%, except beside narrow peaks and in dips. Those at the Fermi level are averaged over about 0.1 eV, so beside a steep edge they take in its tail.", "The rest of the states lies in shells that aren't named, such as most elements' outer s, or in no orbital, as between the atoms. Most metals' empty p shells aren't projected on, so their neighbours' counts and shares take in part of that weight.", "The d shell of Y is wide enough to take in part of the neighbours' states, so its weight in the filled states and at the Fermi level can be too high.", "These states are calculated without spin–orbit coupling, which would split Sb 5p."], "structure": {"cell": {"a": 4.35, "c": 15.698}, "sites": [["Y", "4e", 0, 0, 0.1702], ["Mg", "4c", 0, 0.5, 0], ["Sb", "4e", 0, 0, 0.3649]], "relaxed_in": "r²SCAN+rVV10", "starting_structure": "a calculated one, made by putting other elements into a structure from the Materials Project or the Crystallography Open Database and relaxing it with the learned potential PET-OMat"}, "values": {"filled_shells": {"Y 4d": {"electrons_per_atom": 2.4, "centre_eV": -2.45, "lower_mark_eV": null, "upper_mark_eV": -0.3}, "Sb 5s": {"electrons_per_atom": 1.6, "centre_eV": -10.43, "lower_mark_eV": -11.0, "upper_mark_eV": -8.2}, "Sb 5p": {"electrons_per_atom": 4.2, "centre_eV": -3.63, "lower_mark_eV": -5.3, "upper_mark_eV": -2.2}}, "states_at_the_fermi_level_per_eV_per_atom": 0.34, "mean_states_per_eV_per_atom_in_ranges_from_the_fermi_level": {"−1.5 to 0 eV": 0.28, "−0.3 to 0 eV": 0.36, "0 to 0.3 eV": 0.34, "0 to 1.5 eV": 0.62}, "shares_at_the_fermi_level_percent": {"Y 4d": 71, "Sb 5p": 9, "Sb 5s": 1, "the rest": 19}, "states_at_the_fermi_level_per_eV_per_atom_of_its_element": {"Y 4d": 0.73, "Sb 5s": 0.01, "Sb 5p": 0.088}}, "ground_state": {"method": "r²SCAN+rVV10", "program": "our DFT code", "energy_above_hull_meV_per_atom": 62, "magnetic_order": "none"}, "notes_on_the_results": {"notes": ["Part of Y 4d lies far down, among the s bands, which pull its lower mark down to −7.1 eV, so that isn't given as a value.", "Within 1.5 eV of the Fermi level the density of states, per eV and atom and averaged over about 0.1 eV, is highest (1.04) at +1.45 eV. Within 1.5 eV of the Fermi level it is lowest (0.16) at the lower end of that range."]}, "run_times": {"this_property": ["Our DFT code, r²SCAN+rVV10 single point with density of states (6 atoms, 9×9×9 k-mesh, 16×16×16 k-mesh for the density of states): 17 s on 16 vCPUs (AMD EPYC)."]}}